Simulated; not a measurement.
{"formula": "ErVO4", "space_group": "I4_1/amd", "property": "the elastic constants, and the bulk, shear and Young's moduli", "method": {"name": "small strains, starting from the crystal as relaxed in PBE+U (U = 2.4 eV on V)", "program": "our DFT code", "run_in": "PBE+U", "as_run": ["Our DFT code strained the relaxed crystal, in PBE+U."], "in_general": "The cell is strained slightly along each independent direction, its atoms are relaxed, and the elastic constants are read from the stresses, in the ground state's own method and magnetic order. The moduli are Hill's means for a dense polycrystal at 0 K. They say how a perfect crystal gives at first, and nothing of when it yields or breaks. Our DFT code, VASP or ABINIT gives the forces and stresses, and our own scripts fit the constants to them. Outside our DFT code they also relax the atoms, and they correct VASP's stress for its cutoff.", "caveats": ["Our PAW files hold the 4f electrons of Er in the core, as those of a trivalent ion, so its 4f moments and levels are left out unless a method treats that shell by name."]}, "notes": ["Our DFT code strained the relaxed crystal, in PBE+U."], "caution": "Some of these results are doubtful; see the notes after them.", "structure": {"origin_choice": 2, "cell": {"a": 7.133, "c": 6.282}, "sites": [["Er", "4a", 0, 0.75, 0.125], ["V", "4b", 0, 0.25, 0.375], ["O", "16h", 0, 0.0649, 0.1994]], "relaxed_in": "PBE+U (U = 2.4 eV on V)", "starting_structure": "a measured one from the Crystallography Open Database"}, "values": {"bulk_modulus_in_GPa": 133, "shear_modulus_in_GPa": 52, "Young's_modulus_in_GPa": 138}, "notes_on_the_results": {"notes": ["Elastic constants in GPa (atoms relaxed under strains of about 1%, x along a and y in the plane of a and b): C₁₁ = 238, C₁₂ = 48.7, C₁₃ = 85.5, C₃₃ = 302, C₄₄ = 46.0, C₆₆ = 20.9.", "A polycrystal, by Hill's mean: bulk modulus 133 GPa, shear modulus 52.0 GPa, Young's modulus 138 GPa, Poisson's ratio 0.33. The crystal is so anisotropic that the mean is only a rough guide, since Reuss's and Voigt's bounds put the shear modulus between 44.2 and 59.8 GPa."]}, "run_times": {"this_calculation": ["Our DFT code, PBE+U relaxation in a fixed cell for the elastic constants (12 atoms, 5×5×5 k-mesh, 6 steps): 20 s on 16 vCPUs (AMD EPYC).", "Our DFT code, PBE+U relaxation in a fixed cell for the elastic constants, 3 runs (12 atoms, 5×5×5 k-mesh): from 13 s to 27 s (both of those: 4 steps) on 4 vCPUs, summing to 66 s.", "Together these used 9.7 vCPU-minutes."]}}